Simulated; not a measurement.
{"formula": "Sr4Ga3Al", "space_group": "Pmm2", "property": "plasma frequency and Fermi velocity", "method": {"name": "r²SCAN", "program": "The DFT code and BoltzTraP2 26.3.1", "known_error": "In our tests on 28 metals, its plasma frequencies missed the measured ones by 13% in the median and were mostly too high, most of all in the magnets Fe and FeSn, at 1.7 and 2.6 times the measured."}, "notes": ["BoltzTraP2 interpolated the bands from 950 irreducible k-points. The sums over the Fermi surface are at 300 K, without spin–orbit coupling. The plasma frequency is Drude's, unscreened. All electrons are taken to have one mean free path λ, which isn't calculated. Correlations that make electrons heavier are left out."], "structure": {"cell": {"a": 4.449, "b": 4.852, "c": 11.795}, "sites": [["Sr", "1a", 0, 0, 0], ["Sr", "1b", 0, 0.5, 0.4982], ["Sr", "1c", 0.5, 0, 0.7113], ["Sr", "1d", 0.5, 0.5, 0.2196], ["Ga", "1a", 0, 0, 0.302], ["Ga", "1b", 0, 0.5, 0.7963], ["Ga", "1c", 0.5, 0, 0.4153], ["Al", "1d", 0.5, 0.5, 0.9107]], "relaxed_in": "r²SCAN", "starting_structure": "a calculated one from the Alexandria database"}, "values": {"plasma_frequency_eV": 2.82, "rms_fermi_velocity_1e5_m_per_s": 3.53, "resistivity_times_mean_free_path_1e-16_ohm_m2": 23.7, "lowest_plasma_frequency_eV": 1.93, "highest_plasma_frequency_eV": 3.45, "resistivity_times_mean_free_path_along_best_axis_1e-16_ohm_m2": 15.7, "resistivity_times_mean_free_path_along_worst_axis_1e-16_ohm_m2": 50.2}, "ground_state": {"method": "r²SCAN", "program": "dft", "energy_above_hull_meV_per_atom": 34, "magnetic_order": "none"}, "notes_on_the_results": {"notes": ["The plasma frequency is 3.45 eV along a, 2.87 along b and 1.93 along c, with a root mean square of 2.82. On their own k-mesh, these sums have 0.78 states per eV and atom at the Fermi level.", "The resistivity times λ is 15.7 × 10⁻¹⁶ Ω m² along a, 23.2 along b and 50.2 along c, with a harmonic mean of 23.7."]}, "run_times": {"this_property": ["r²SCAN single point with band energies (8 atoms, 192 k-points, bands at 64 k-points): 32 s on 4 vCPUs (AMD EPYC).", "r²SCAN single point with band energies, 6 runs (8 atoms, 192 k-points): from 12 s (bands at 150 k-points) to 35 s (bands at 950 k-points) on 16 vCPUs (AMD EPYC), summing to 2.0 min.", "BoltzTraP2, band interpolation and Boltzmann transport, 4 runs (8 atoms, 6 bands): from 4 s (64 irreducible k-points) to 7 s (950 irreducible k-points) on 4 vCPUs (AMD EPYC), summing to 19 s.", "Together these used 36 vCPU-minutes."]}}